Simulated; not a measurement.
{"formula": "Ce2ThO6", "space_group": "Immm", "property": "electric field gradients and quadrupole couplings", "method": {"name": "r²SCAN", "program": "dft", "known_error": "In our tests on 74 crystals, 83 quadrupole couplings of various elements lay typically 10% from the measured ones, and within 25% four times in five, though small ones can be far off."}, "notes": ["The gradients are for atoms at rest. Vzz is the tensor's principal value of largest size. A coupling is the size of eQVzz/h, for the isotope's tabulated quadrupole moment Q (Stone, IAEA, INDC(NDS)-0833, 2021). A site's number counts its element's sites in the structure's order.", "Spin–orbit coupling is left out, which can move the gradients at and beside Ce and Th. In our tests it moved some heavy elements' by next to nothing, and Bi's in Bi₂Se₃ by over half.", "We haven't compared a gradient at Th with measurement, so the known error doesn't cover it.", "The remaining notes are on the crystal's structure and ground state.", "The gap in r²SCAN is typically 20 to 30% too narrow, by our tests.", "With spin–orbit coupling a gap in r²SCAN is usually too narrow, so it needn't be nearer the real one than the gap without."], "structure": {"cell": {"a": 3.89, "b": 5.494, "c": 11.644}, "sites": [["Ce", "4i", 0, 0, 0.3322], ["Th", "2a", 0, 0, 0], ["O", "4h", 0, 0.2453, 0.5], ["O", "8l", 0, 0.2524, 0.169]], "relaxed_in": "r²SCAN", "starting_structure": "a calculated one from the Materials Project"}, "values": {"sites": {"Ce": {"Vzz_1e21_V_per_m2": -1.0, "asymmetry": 0.08}, "Th": {"Vzz_1e21_V_per_m2": 3.28, "asymmetry": 0.63, "isotope": "229Th", "quadrupole_coupling_size_MHz": 247, "highest_NQR_line_MHz": 69.5}, "O1": {"Vzz_1e21_V_per_m2": 1.06, "asymmetry": 0.77, "Vzz_axis": "along c", "isotope": "17O", "quadrupole_coupling_size_MHz": 0.655, "highest_NQR_line_MHz": 0.18}, "O2": {"Vzz_1e21_V_per_m2": -0.85, "asymmetry": 0.07, "Vzz_axis": "towards a neighbouring Th", "isotope": "17O", "quadrupole_coupling_size_MHz": 0.524, "highest_NQR_line_MHz": 0.157}}}, "ground_state": {"method": "r²SCAN", "program": "dft", "energy_above_hull_meV_per_atom": 7, "magnetic_order": "none"}, "notes_on_the_results": {"notes": ["By Löwdin's projections, O1's p orbital along the axis of Vzz holds 1.60 electrons, and the two across it 1.62 each on average; O2's p orbital along the axis of Vzz holds 1.62 electrons, and the two across it 1.60 each on average. These counts move charge from anions to cations, so they compare only between sites with like neighbours, and to about 0.03 electron. In our tests an imbalance of under 0.2 electron followed the gradient poorly."]}, "run_times": {"this_property": ["r²SCAN single point with electric field gradients (9 atoms, 320 k-points): 20 s on 4 vCPUs (Intel Xeon).", "r²SCAN single point (9 atoms, 320 k-points): 53 s on 4 vCPUs (Intel Xeon).", "Together these used 4.9 vCPU-minutes."]}}